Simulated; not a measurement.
{"formula": "SrRuO3", "space_group": "Pm-3m", "property": "magnetic ground state among collinear orders", "method": {"name": "r²SCAN", "program": "dft", "known_error": "On oxides and halides that come out as metals without a U in our tests, it told rightly whether a magnet has a net moment or is an antiferromagnet in 25 of 44, and gave moments to 32 of 38 that have no magnetic order."}, "notes": ["The moments are spins alone, and a site's is that within a sphere whose radius is about 0.4 of its atom's shortest bond. That holds only a third to three quarters of a 4d or 5d ion's spin.", "A real form can lie above another if it is made at high pressure or temperature. DFT can also misrank two forms, as r²SCAN puts rutile above anatase, and hcp Co above bcc.", "Without a U, r²SCAN can turn an insulating oxide or halide with moments into a metal.", "r²SCAN can give a metal moments that are too large, or that the real one lacks, and can choose the wrong order."], "caution": "Some of these results are doubtful; see the notes after them.", "structure": {"cell": {"a": 3.938}, "sites": [["Sr", "1a", 0, 0, 0], ["Ru", "1b", 0.5, 0.5, 0.5], ["O", "3c", 0, 0.5, 0.5]], "relaxed_in": "r²SCAN", "starting_structure": "a calculated one from the Materials Project"}, "values": {"magnetic_order": "ferromagnetic", "kind_of_order_is_decided_in_this_method": true, "net_moment_μB_per_formula_unit": 2.11, "magnetisation_T": 0.4, "site_moments_μB": {"Ru": 1.17, "O": 0.18}, "spin_polarisation_at_fermi_level_percent": -66, "list_of_orders": [{"order": "parallel spins", "energy_meV_per_magnetic_atom": 0}, {"order": "spins opposed in 1/6 of the Ru–Ru pairs at 3.94 Å", "energy_meV_per_magnetic_atom": 26}, {"order": "spins opposed in 1/3 of the Ru–Ru pairs at 3.94 Å", "energy_meV_per_magnetic_atom": 96}, {"order": "spins opposed in 2/3 of the Ru–Ru pairs at 3.94 Å", "energy_meV_per_magnetic_atom": 148}, {"order": "spins opposed in all of the Ru–Ru pairs at 3.94 Å (0.7 μB on Ru)", "energy_meV_per_magnetic_atom": 255}]}, "measured": ["Measured on SrRuO3 (Pnma): ordered moment 1.4 μB (for Ru, neutron powder diffraction).", "Measured on SrRuO3 (orthorhombic perovskite, Pnma): saturation magnetisation 0.201 T (low-temperature value).", "Measured on SrRuO3 (orthorhombic, Pnma): saturation magnetisation 0.25 T (0 K).", "Measured on SrRuO3 (orthorhombic): saturation moment per atom 0.28 μB (low temperature).", "Measured on SrRuO3 (orthorhombic perovskite, Pnma): saturation moment per atom 0.28 μB."], "ground_state": {"method": "r²SCAN", "program": "dft", "energy_above_hull_meV_per_atom": 26}, "notes_on_the_results": {"notes": ["By their coarse meshes of k-points, the list's energies can be several meV off.", "The polarisation is averaged over about 0.1 eV, and is negative since it favours the minority spin.", "The crystal lies 26 meV per atom above another structure of this formula, one from the Materials Project in space group Pnma.", "The pairs that O bridges at over 140° are Ru–O–Ru at 3.94 Å (180°).", "This is the lowest state found from six collinear starts. The list's distances and energies, per Ru, are from rougher runs with fewer k-points, on the structure relaxed from parallel spins. With the two compared states relaxed and with the full k-points, the best other state lies 17.8 meV per Ru higher. The best other state turns over less often than the simplest orders do, as with two layers up and two down. Against parallel spins, one of the simplest lies at +91 meV per Ru with the full k-points, and any that had only a rougher run may lie lower. The list leaves out the state without moments, which lies at +302.", "The ground state leaves out spin–orbit coupling, which is strong on Ru, and can change or remove the moments, and with them the order and any gap."]}}